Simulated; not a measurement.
{"formula": "Nb4Mo2C3As3", "space_group": "C2/c", "property": "electric field gradients and quadrupole couplings", "method": {"name": "r²SCAN", "program": "dft", "known_error": "In our tests on 74 crystals, 83 quadrupole couplings of various elements lay typically 10% from the measured ones, and within 25% four times in five, though small ones can be far off."}, "notes": ["The gradients are for atoms at rest. Vzz is the tensor's principal value of largest size. A coupling is the size of eQVzz/h, for the isotope's tabulated quadrupole moment Q (Stone, IAEA, INDC(NDS)-0833, 2021). A site's number counts its element's sites in the structure's order."], "caution": "Some of these results are doubtful; see the notes after them.", "values": {"sites": {"Nb1": {"Vzz_1e21_V_per_m2": 0.92, "asymmetry": 0.87, "isotope": "93Nb", "quadrupole_coupling_size_MHz": 7.12, "highest_NQR_line_MHz": 1.11}, "Nb2": {"Vzz_1e21_V_per_m2": 0.9, "asymmetry": 0.51, "isotope": "93Nb", "quadrupole_coupling_size_MHz": 6.97, "highest_NQR_line_MHz": 1.14}, "Mo": {"Vzz_1e21_V_per_m2": -0.81, "asymmetry": 0.27, "isotope": "95Mo", "quadrupole_coupling_size_MHz": 0.431, "highest_NQR_line_MHz": 0.128}, "C1": {"Vzz_1e21_V_per_m2": 0.47, "asymmetry": 0.41}, "C2": {"Vzz_1e21_V_per_m2": 0.44, "asymmetry": 0.29}, "As1": {"Vzz_1e21_V_per_m2": 7.03, "asymmetry": 0.59, "Vzz_axis": "along b", "isotope": "75As", "quadrupole_coupling_size_MHz": 52.9, "highest_NQR_line_MHz": 27.9}, "As2": {"Vzz_1e21_V_per_m2": 7.04, "asymmetry": 0.59, "Vzz_axis": "at 47° to its shortest bond (to Mo)", "isotope": "75As", "quadrupole_coupling_size_MHz": 53.0, "highest_NQR_line_MHz": 28.0}}}, "structure": {"cell": {"a": 9.892, "b": 5.712, "c": 12.353, "beta": 105.5}, "sites": [["Nb", "8f", 0.1157, 0.087, 0.0966], ["Nb", "8f", 0.2191, 0.0805, 0.4033], ["Mo", "8f", 0.0528, 0.4181, 0.9146], ["C", "4c", 0.25, 0.25, 0], ["C", "8f", 0.0854, 0.2453, 0.4999], ["As", "4e", 0, 0.899, 0.25], ["As", "8f", 0.1578, 0.4252, 0.2502]], "relaxed_in": "r²SCAN", "starting_structure": "a calculated one from the Open Quantum Materials Database"}, "ground_state": {"method": "r²SCAN", "program": "dft", "energy_above_hull_meV_per_atom": 46, "magnetic_order": "none"}, "notes_on_the_results": {"notes": ["By Löwdin's projections, As1's p orbital along the axis of Vzz holds 1.15 electrons, and the two across it 1.25 each on average; As2's p orbital along the axis of Vzz holds 1.15 electrons, and the two across it 1.25 each on average. These counts move charge from anions to cations, so they compare only between sites with like neighbours, and to about 0.03 electron. In our tests an imbalance of under 0.2 electron followed the gradient poorly.", "At Nb1, Nb2, Mo, C1 and C2, a coarser mesh of k-points may change the gradient by up to a quarter, or by 0.04 × 10²¹ V/m² where it is small.", "Where the asymmetry is near 1, Vzz's sign and axis say little."]}, "run_times": {"this_property": ["r²SCAN single point with electric field gradients, 2 runs (24 atoms): 18 s (288 k-points) and 49 s (605 k-points) on 16 vCPUs.", "r²SCAN single point (24 atoms, 288 k-points): 41 s on 16 vCPUs (Intel Xeon).", "Together these used 29 vCPU-minutes."]}}